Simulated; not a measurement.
{"formula": "Y2Ag3Al5", "space_group": "Ibam", "property": "optical response and colour of a metal", "method": {"name": "r²SCAN", "program": "dft", "known_error": "In our tests on 21 metals, its reflectance near 633 nm missed the measured one by 4 percentage points in the median, but by 19 to 28 in copper, TiN and AuAl₂, and in an earlier test by 38 in VN."}, "notes": ["The spectrum is that of independent particles, without local fields or spin–orbit coupling. The free electrons' damping isn't calculated, but taken as 0.1 eV. The transitions between bands are smeared by 0.1 eV, and their lifetimes, which would smooth peaks and dips, are left out.", "A reflectance is a flat surface's at normal incidence, and the colour is that of its mirror reflection in daylight. They and ε are means over polarisations. The film is free-standing and has that mean ε, and the sunlight is AM1.5G. The sphere is far smaller than the wavelength, and a value for a range is a mean over photon energy. The dip is the lowest clear local minimum from 390 to 750 nm, and its place is only rough.", "r²SCAN puts the filled d bands of Ag too high, so any transitions from them begin too low, in a true metal by some tenths of an eV.", "The lowest plasmon is taken as the first energy at which ε₁ rises through zero with an ε₂ under 2, or under 5 if that zero is sharp. The strongest peak of energy loss can lie far higher. Over 8 eV ε₁ often grazes zero, so the plasmon can be many eV wide, and another zero could have counted. Its energy hasn't been tested against measurement."], "values": {"unscreened_plasma_energy_of_free_electrons_eV": 4.2, "least_unscreened_plasma_energy_over_polarisations_eV": 4.02, "polarisation_of_plasmon_and_onset": "none, as they are those of the mean ε", "lowest_plasmon_eV": 12.94, "interband_onset_eV": null, "reflectance_percent": {"450 nm": 49, "550 nm": 47, "633 nm": 48, "650 nm": 48}, "permittivity_at_633_nm": {"ε1": 0.61, "ε2": 15}, "dip_in_reflectance": {"wavelength_nm": 520, "reflectance_percent": 46}, "interband_ε2": {"0.5 eV": 70, "0.75 eV": 41, "1 eV": 28, "1.25 eV": 18, "1.5 eV": 14, "2 eV": 15, "3 eV": 15, "5 eV": 6.3}, "colour_CIELAB": {"L*": 74, "a*": 2, "b*": -2, "C*": 2}, "sunlight_absorbed_by_an_opaque_piece_percent": 40, "daylight_through_a_10_nm_film_percent": 29, "width_of_hyperbolic_range_eV": 0.0, "absorption_of_a_small_sphere_in_water_um2_per_um3": {"400 to 700 nm": 16, "700 to 1350 nm": 7.4}, "mean_interband_ε2_from_800_to_2500_nm": 31}, "structure": {"cell": {"a": 10.918, "b": 11.973, "c": 6.02}, "sites": [["Y", "8j", 0.2426, 0.3709, 0], ["Ag", "4a", 0, 0, 0.25], ["Ag", "8j", 0.1297, 0.6286, 0], ["Al", "4b", 0.5, 0, 0.25], ["Al", "8g", 0, 0.2421, 0.25], ["Al", "8j", 0.145, 0.1161, 0]], "relaxed_in": "r²SCAN", "starting_structure": "a calculated one from the Alexandria database"}, "ground_state": {"method": "r²SCAN", "program": "dft", "energy_above_hull_meV_per_atom": 34, "magnetic_order": "none"}, "notes_on_the_results": {"notes": ["The free electrons' plasma energy is 4.20 eV (4.0 along a, 4.4 along b and 4.1 along c). The mean ε₁ first rises through zero at 1.84 eV, but with an ε₂ of 14 that is too damped to count as a plasmon. The lowest zero that is sharp, or has little loss, is the plasmon at 12.94 eV.", "Up to 8 eV, the mean ε₂ of the transitions between bands has a local peak of 16 at 2.8 eV. It is already over 1 at 0.3 eV, the lowest energy that is looked at, so no onset is given. A clear window, in which it stays under 1 just above the plasmon, is looked for only where the plasmon lies under 5 eV.", "At 633 nm, depending on the polarisation, it reflects 50% along a, 47% along b and 48% along c, a contrast of 3 points.", "The absorption of a small sphere of it in water has no strong, clear peak between 0.5 and 5 eV, but rises to 80 μm² per μm³ by 5 eV. The sphere's plasmon needs ε₁ near −3.5 and a small ε₂.", "From 2.80 eV to 3.21 eV, ε₁ is negative for one polarisation and positive for another, and that is the widest of several such stretches. But to count as hyperbolic it has to be larger in size than ε₂ in both, and no such range is 0.05 eV wide. Within that stretch it comes nearest at 2.92 eV, where ε is −1.2 + 16i along a, 1.0 + 15i along b and −0.39 + 16i along c."]}, "run_times": {"this_property": ["r²SCAN single point with independent-particle optics (20 atoms, 144 k-points, 229 bands, k·p interpolation between the k-points): 57 s on 16 vCPUs (AMD EPYC)."]}}